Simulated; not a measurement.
{"material": "amorphous Fe₆₂B₂₉C₉", "nominal_atomic_percent": {"B": 29.0, "C": 9.0, "Fe": 62.0}, "how_its_cells_were_made": "The learned potential PET-OMat-S 1.0 cooled 4 melts of about 100 atoms (starting temperature 2200 to 2400 K) at 60 to 66 K/ps, with its pressure corrected to DFT's, to 45% of their starting temperature, and then to 300 K in a few ps. VASP, in r²SCAN at one k-point, with collinear spin from a ferromagnetic start, then relaxed each glass's atoms and volume at 0 K. So fast a quench leaves more disorder than a real glass has, and the composition may really crystallise or unmix.", "cell": "Number 2 of 4. One cell's values scatter about the glass's.", "atoms_in_the_cell": {"B": 30, "C": 9, "Fe": 64}, "structure": {"method": "A learned potential's quench, relaxed in r²SCAN by VASP.", "cubic_cell_side_angstrom": 9.838, "positions_angstrom": {"B": [[6.01, 9.18, 4.33], [8.62, 0.37, 2.68], [6.55, 3.24, 0.82], [2.66, 7.54, 4.2], [2.85, 9.34, 4.13], [4.65, 4.96, 5.98], [7.01, 7.6, 4.2], [0.92, 0.64, 6.4], [3.38, 3.61, 2.54], [4.03, 6.45, 9.54], [3.0, 0.6, 1.58], [8.46, 3.45, 6.86], [8.21, 4.95, 5.8], [2.86, 5.23, 2.3], [4.37, 1.58, 9.12], [2.15, 3.04, 5.54], [5.51, 6.41, 6.85], [9.78, 4.63, 9.8], [2.19, 9.6, 0.14], [0.9, 1.97, 5.03], [4.78, 8.53, 1.8], [7.43, 0.29, 6.54], [6.54, 6.98, 8.12], [0.25, 7.15, 7.77], [3.08, 7.99, 9.69], [0.79, 7.91, 1.77], [8.49, 0.95, 0.94], [9.64, 7.91, 4.83], [0.68, 6.07, 9.2], [7.65, 7.15, 1.19]], "C": [[7.84, 2.29, 0.53], [1.06, 2.18, 1.61], [7.11, 3.15, 7.63], [4.55, 1.55, 6.02], [3.18, 8.34, 7.03], [0.05, 4.54, 3.24], [5.51, 2.25, 3.37], [9.28, 8.38, 8.41], [8.12, 1.35, 3.91]], "Fe": [[2.3, 1.81, 3.03], [6.35, 8.24, 6.15], [2.84, 0.25, 7.89], [6.34, 5.75, 5.03], [6.23, 1.23, 4.97], [4.54, 2.15, 1.44], [8.8, 1.65, 5.67], [9.75, 5.02, 7.56], [2.54, 4.75, 6.43], [4.4, 5.1, 8.05], [2.32, 6.73, 7.99], [2.71, 8.54, 2.21], [8.11, 1.53, 8.12], [1.0, 6.42, 5.66], [5.62, 3.12, 8.84], [8.89, 8.02, 2.87], [0.63, 0.3, 1.51], [0.94, 2.51, 7.32], [4.21, 9.66, 0.19], [8.35, 6.59, 9.06], [8.04, 9.35, 4.63], [4.45, 6.48, 1.76], [0.95, 8.08, 9.62], [3.85, 4.34, 0.53], [4.09, 5.4, 4.0], [6.4, 0.74, 0.16], [2.2, 6.33, 0.78], [4.62, 0.39, 3.07], [7.99, 3.91, 9.19], [9.68, 2.45, 3.19], [1.24, 4.08, 1.6], [1.93, 4.31, 8.89], [5.69, 3.24, 6.32], [4.16, 2.98, 4.53], [5.54, 0.76, 7.54], [6.74, 6.18, 2.69], [7.37, 8.92, 8.26], [8.56, 8.81, 0.49], [9.82, 2.55, 0.09], [0.6, 0.04, 4.1], [3.48, 2.62, 7.4], [6.29, 5.41, 0.23], [7.33, 3.47, 4.27], [2.39, 1.97, 0.03], [4.72, 7.79, 3.76], [4.65, 7.94, 8.12], [5.61, 4.08, 2.52], [4.35, 9.38, 5.74], [6.73, 8.9, 2.36], [8.79, 5.89, 4.07], [0.05, 3.9, 5.3], [1.82, 8.62, 5.81], [9.44, 6.21, 1.35], [7.02, 1.81, 2.36], [8.34, 6.94, 6.39], [6.01, 7.83, 0.26], [2.7, 1.13, 5.44], [6.96, 5.07, 7.37], [9.31, 9.12, 6.61], [1.9, 4.26, 3.91], [8.3, 4.13, 1.87], [3.79, 6.9, 5.9], [0.42, 0.43, 8.66], [1.29, 6.46, 3.16]]}}, "density": {"method": "The volume that VASP's r²SCAN gave after the learned potential's quench.", "known_error": "Against 31 measured amorphous metals it was 3% high on average, and its root-mean-square error in a change was 9%.", "g_per_cm3": 6.99}}